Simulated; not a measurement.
{"formula": "Sc3Cu9Ga2", "space_group": "Immm", "property": "plasma frequency and Fermi velocity", "method": {"name": "r²SCAN", "program": "The DFT code and BoltzTraP2 26.3.1", "known_error": "In our tests on 28 metals, its plasma frequencies missed the measured ones by 13% in the median and were mostly too high, most of all in the magnets Fe and FeSn, at 1.7 and 2.6 times the measured."}, "notes": ["BoltzTraP2 interpolated the bands from 1272 irreducible k-points. The sums over the Fermi surface are at 300 K, without spin–orbit coupling. The plasma frequency is Drude's, unscreened. All electrons are taken to have one mean free path λ, which isn't calculated. Correlations that make electrons heavier are left out."], "values": {"plasma_frequency_eV": 4.25, "rms_fermi_velocity_1e5_m_per_s": 4.66, "resistivity_times_mean_free_path_1e-16_ohm_m2": 13.5, "lowest_plasma_frequency_eV": 3.72, "highest_plasma_frequency_eV": 4.95, "resistivity_times_mean_free_path_along_best_axis_1e-16_ohm_m2": 10.0, "resistivity_times_mean_free_path_along_worst_axis_1e-16_ohm_m2": 17.4}, "structure": {"cell": {"a": 4.08, "b": 8.323, "c": 11.988}, "sites": [["Sc", "2a", 0, 0, 0], ["Sc", "4i", 0, 0, 0.2919], ["Cu", "2d", 0.5, 0, 0.5], ["Cu", "8l", 0, 0.285, 0.1319], ["Cu", "8l", 0, 0.3568, 0.3316], ["Ga", "4h", 0, 0.191, 0.5]], "relaxed_in": "r²SCAN", "starting_structure": "a calculated one from the Alexandria database"}, "ground_state": {"method": "r²SCAN", "program": "dft", "energy_above_hull_meV_per_atom": 80, "magnetic_order": "none"}, "notes_on_the_results": {"notes": ["The plasma frequency is 4.95 eV along a, 3.97 along c and 3.72 along b, with a root mean square of 4.25. On their own k-mesh, these sums have 0.46 states per eV and atom at the Fermi level.", "The resistivity times λ is 10.0 × 10⁻¹⁶ Ω m² along a, 15.4 along c and 17.4 along b, with a harmonic mean of 13.5."]}, "run_times": {"this_property": ["r²SCAN single point with band energies, 8 runs (14 atoms, 288 k-points): from 18 s (bands at 76 k-points) to 84 s (bands at 636 k-points) on 16 vCPUs, summing to 5.8 min.", "BoltzTraP2, band interpolation and Boltzmann transport, 4 runs (14 atoms, 9 bands): from 5 s (188 irreducible k-points) to 17 s (1,272 irreducible k-points) on 4 vCPUs (AMD EPYC), summing to 33 s.", "Together these used 95 vCPU-minutes."]}}